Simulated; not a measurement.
{"formula": "AlAs", "space_group": "P6_3mc", "property": "point defect", "of": {"defect": "Be on Al's site"}, "method": {"name": "r²SCAN supercell at one k-point, searched from several starting structures in PBEsol, corrected for its size, and set against HSE06's band edges", "program": "VASP 6.6.1, with our DFT code for the band edges and the permittivity, and pydefect 0.10.1 for the correction", "known_error": "Twenty-four acceptors' levels were 0.26 eV from measured ones on average, and mostly too deep; formation energies were 0.5 eV off for Schottky and Frenkel pairs, nearly all in halides, and a like calculation of neutral oxygen vacancies was 0.8 eV off."}, "notes": ["Charges from +1 to −1 were calculated, in a supercell of 48 atoms whose images lie 10.4 Å apart. There, at one mean-value k-point, away from Γ, VASP relaxed eight defect structures with PBEsol, and then, with r²SCAN, the best at each charge that the defect held. A relaxation stops, often at its first step in the second functional, once it is predicted to gain under 4 meV more in the first or 8 meV in the second, and that gain is counted. One that runs out of steps may have up to 50 meV left. The size correction (after Kumagai and Oba) uses a static permittivity of 10.0 to 10.7 by axis.", "Only the nearest neighbours are listed, so longer bonds may be left out.", "The remaining notes are on the crystal's structure and ground state.", "The gap in r²SCAN is typically 20 to 30% too narrow, by our tests."], "values": {"host_band_gap_eV": 2.39, "stable_charges": [0, -1], "transition_levels": [{"charges": "0/-1", "above_valence_band_eV": 0.09, "below_conduction_band_eV": 2.3, "kind": "shallow acceptor"}], "formation_energy_with_fermi_level_at_valence_band_top_eV": {"0": 0.98, "-1": 1.07}, "formation_energy_with_fermi_level_in_mid_gap_eV": -0.12, "growth_for_these_energies": {"favours_the_defect": "most", "chemical_potentials_from_elements_at_0_K_eV": {"Be": -0.1, "Al": -0.93}, "in_equilibrium_with": ["solid Be₃As₂ from our own calculations", "solid BeAs₂ (structure by analogy)"]}}, "structure": {"cell": {"a": 4.007, "c": 6.586}, "sites": [["Al", "2b", "1/3", "2/3", 0], ["As", "2b", "1/3", "2/3", 0.3744]], "relaxed_in": "r²SCAN", "starting_structure": "a calculated one from the Alexandria database"}, "ground_state": {"method": "r²SCAN", "program": "our DFT code", "energy_above_hull_meV_per_atom": 6, "magnetic_order": "none"}, "notes_on_the_results": {"notes": ["Aligned by the mean electrostatic potential, HSE06's valence-band top lies 0.22 eV below r²SCAN's, and its conduction-band bottom 0.05 eV above r²SCAN's, whose gap is 2.12 eV with the supercell's settings. Unless it is said below, a deep level stays put while those edges move, so its depth changes by that edge's shift.", "The level (0/−1) is shallow: no deeper state of its hole was found by a search that began in PBEsol, and a hydrogen-like model with a calculated band mass of 0.72 free-electron masses binds it by roughly 0.094 eV.", "At a charge of −1, it has 4 As at 2.29 Å, where Al had 4 As at 2.46 Å.", "With the Fermi level less than 1.32 eV below the conduction-band bottom its energy is below zero, so it would form until it had pushed the Fermi level back.", "The remaining notes are on the crystal's structure and ground state.", "The crystal lies 6 meV per atom above another structure of this formula, a measured one (COD 1540257) in space group F-43m."]}, "run_times": {"this_property": ["Our DFT code, r²SCAN single point (4 atoms, 144 k-points): 5 s on 4 vCPUs (Intel Xeon).", "Our DFT code, HSE06 single point with band energies (4 atoms, 144 k-points, bands at 1 k-point): 11 s on 16 vCPUs (Intel Xeon).", "Our DFT code, r²SCAN single point with band energies (4 atoms, 245 k-points, bands at 4 k-points): 6 s on 4 vCPUs (Intel Xeon).", "Our DFT code, r²SCAN DFPT Γ-point phonons, permittivity and Born charges with their ground state (4 atoms, 196 k-points, 600-point k-mesh for the density and further k-points of its own for the field's response): 38 s on 4 vCPUs (AMD EPYC).", "pydefect, finite-size charge corrections, 7 runs: 2 to 4 s each on 4 vCPUs (Intel Xeon), summing to 19 s.", "Its runs, timed or not, include those on the perfect crystal, and any on an element, but not those behind its hull of competing phases."]}}